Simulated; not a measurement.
{"formula": "Ta5Mo3", "space_group": "P4/mmm", "property": "relaxed structure and formation energy", "method": {"name": "r²SCAN", "program": "dft", "known_error": "On alloys and other crystals with few anions or none in our tests, it missed measured formation enthalpies by 0.05 eV per atom and volumes by 1.5% on average. Its competing phases and elements may have used any of our builds. Put on one zero, their energies agreed within 0.13 meV per atom in nine of ten, but about one magnetic run in fifty ended in another state."}, "notes": ["A learned potential took the relaxation's first steps, and DFT finished it. No distortion of lower symmetry was looked for, except any that an order of spins or orbitals brings, so the crystal may be unstable against one.", "The values with spin–orbit coupling rest on a further run, with no atom moved. All the others leave it out.", "The hull is built from a list of measured and predicted phases of these elements, in the same method. Most of those were relaxed by a learned potential and then loosely by DFT, which in a few left the potential's cell as it was.", "In our tests the cohesive energies of 22 transition metals missed by 0.4 eV per atom on average, and a compound carries its elements' errors in proportion.", "The states at the Fermi level are averaged over about 0.1 eV.", "A label such as Ta1 counts that element's sites, in the structure's order.", "The formation energy is relative to bcc Ta and bcc Mo.", "Our list of phases has no other structure of this formula, so none was compared."], "values": {"formation_energy_eV_per_atom": -0.17, "energy_above_hull_meV_per_atom": 0, "cohesive_energy_eV_per_atom": 7.25, "band_gap_eV": 0.0, "states_at_fermi_level_per_eV_per_atom": 0.88, "unenhanced_sommerfeld_coefficient_mJ_per_K2_per_mol_of_atoms": 2.08, "density_g_per_cm3": 14.59, "volume_Å3_per_atom": 16.97, "magnetic_order": "none", "formation_energy_with_spin_orbit_eV_per_atom": -0.178, "band_gap_with_spin_orbit_eV": 0.0, "states_at_fermi_level_with_spin_orbit_per_eV_per_atom": 0.86, "dimensions_of_bonding": 3, "is_polar": false, "nearest_neighbours_Å": {"Ta–Mo": 2.76}, "neighbours": {"Ta1": "8 Mo at 2.80 Å and 6 Ta (2 at 3.16 and 4 at 3.23 Å)", "Ta2": "5 Mo (4 at 2.76 and 1 at 3.34 Å) and 9 Ta (4 at 2.89, 1 at 3.16 and 4 at 3.23 Å)", "Ta3": "5 Mo (4 at 2.77 and 1 at 3.32 Å) and 9 Ta (4 at 2.89, 1 at 3.13 and 4 at 3.23 Å)", "Mo1": "10 Ta (8 at 2.77 and 2 at 3.34 Å) and 4 Mo at 3.23 Å", "Mo2": "9 Ta (4 at 2.76, 4 at 2.80 and 1 at 3.32 Å) and 5 Mo (4 at 3.23 and 1 at 3.24 Å)"}, "lowest_mixture_of_other_formulas": [{"formula": "Ta3Mo2", "space_group": "R-3m", "share_of_atoms": 0.625, "formation_energy_eV_per_atom": -0.177, "structure_is_from": "Alexandria"}, {"formula": "Ta2Mo", "space_group": "I4/mmm", "share_of_atoms": 0.375, "formation_energy_eV_per_atom": -0.158, "structure_is_from": "Alexandria"}], "energy_above_that_mixture_meV_per_atom": -1}, "structure": {"cell": {"a": 3.23, "c": 13.013}, "sites": [["Ta", "1a", 0, 0, 0], ["Ta", "2g", 0, 0, 0.243], ["Ta", "2h", 0.5, 0.5, 0.3796], ["Mo", "1b", 0, 0, 0.5], ["Mo", "2h", 0.5, 0.5, 0.1246]], "relaxed_in": "r²SCAN", "before_relaxation": {"source": "a calculated one from the Open Quantum Materials Database", "space_group": "P4/mmm", "cell": {"a": 3.243, "c": 13.043}, "sites": [["Ta", "1a", 0, 0, 0], ["Ta", "2g", 0, 0, 0.2434], ["Ta", "2h", 0.5, 0.5, 0.3792], ["Mo", "1b", 0, 0, 0.5], ["Mo", "2h", 0.5, 0.5, 0.1246]]}}, "notes_on_the_results": {"notes": ["The relaxed crystal is itself among the listed phases, one from OQMD.", "No lower state came from starting with parallel or opposed spins."]}, "run_times": {"relaxation_and_ground_state": ["The learned potential PET-MAD, first guess at the structure, which DFT may not use (8 atoms): 17 s on 4 vCPUs (Intel Xeon).", "r²SCAN single point, 9 runs: from 6 s (8 atoms, 64 k-points, spin-polarised) to 59 s (16 atoms, 128 k-points, spin-polarised, light settings) on 4 vCPUs, summing to 3.5 min.", "r²SCAN single point (8 atoms, 256 k-points, spin-polarised, light settings): 3 s on one H100 GPU.", "r²SCAN single point (8 atoms, 676 k-points): 8 s on 16 vCPUs (AMD EPYC).", "r²SCAN relaxation (8 atoms, 256 k-points, 6 steps): 16 s on 4 vCPUs (Intel Xeon 6975P-C).", "r²SCAN single point with band energies (8 atoms, 324 k-points, bands at 175 k-points): 14 s on 4 vCPUs (Intel Xeon 6975P-C).", "r²SCAN single point with density of states (8 atoms, 243 k-points, 1,944-point k-mesh for the density of states): 13 s on 4 vCPUs (AMD EPYC).", "r²SCAN+SOC single point with density of states (8 atoms, 243 k-points, 1,944-point k-mesh for the density of states): 72 s on 4 vCPUs (AMD EPYC).", "Together these used 25 vCPU-minutes and 3 s of an H100."]}}